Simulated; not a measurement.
{"formula": "La2Rh3PdGa4", "space_group": "P-4m2", "property": "electric field gradients and quadrupole couplings", "method": {"name": "r²SCAN", "program": "our DFT code", "known_error": "In our tests on 74 crystals, 83 quadrupole couplings of various elements lay typically 10% from the measured ones, and within 25% four times in five, though small ones can be far off."}, "notes": ["The gradients are for atoms at rest. Vzz is the tensor's principal value of largest size. A coupling is the size of eQVzz/h, for the isotope's tabulated quadrupole moment Q (Stone, IAEA, INDC(NDS)-0833, 2021). A site's number counts its element's sites in the structure's order.", "The gradient at Pd is what is left of large parts that cancel. In our repeats of gradients over 0.3 × 10²¹ V/m² that passed our other checks, our DFT code's and VASP's sizes differed by over a quarter at 3 of 36 sites of Pd and 12 of 55 of Pt."], "caution": "Some of these results are doubtful; see the notes after them.", "structure": {"cell": {"a": 4.293, "c": 10.281}, "sites": [["La", "2g", 0, 0.5, 0.2502], ["Rh", "1a", 0, 0, 0], ["Rh", "2g", 0, 0.5, 0.6291], ["Pd", "1b", 0.5, 0.5, 0], ["Ga", "1c", 0.5, 0.5, 0.5], ["Ga", "1d", 0, 0, 0.5], ["Ga", "2g", 0, 0.5, 0.8732]], "relaxed_in": "r²SCAN", "starting_structure": "a calculated one from the Alexandria database"}, "values": {"sites": {"La": {"Vzz_1e21_V_per_m2": 1.83, "asymmetry": 0.34, "isotope": "139La", "quadrupole_coupling_size_MHz": 9.12, "highest_NQR_line_MHz": 1.93}, "Rh1": {"Vzz_1e21_V_per_m2": 4.38, "asymmetry": 0.0}, "Rh2": {"Vzz_1e21_V_per_m2": -5.15, "asymmetry": 0.01}, "Pd": {"Vzz_1e21_V_per_m2": 7.66, "asymmetry": 0.0, "isotope": "105Pd", "quadrupole_coupling_size_MHz": 122, "highest_NQR_line_MHz": 36.7}, "Ga1": {"Vzz_1e21_V_per_m2": -1.71, "asymmetry": 0.0, "Vzz_axis": "along c", "isotope": "69Ga", "quadrupole_coupling_size_MHz": 7.06, "highest_NQR_line_MHz": 3.53}, "Ga2": {"Vzz_1e21_V_per_m2": -1.84, "asymmetry": 0.0, "Vzz_axis": "along c", "isotope": "69Ga", "quadrupole_coupling_size_MHz": 7.59, "highest_NQR_line_MHz": 3.8}, "Ga3": {"Vzz_1e21_V_per_m2": -4.91, "asymmetry": 0.44, "Vzz_axis": "along c (towards a neighbouring Rh)", "isotope": "69Ga", "quadrupole_coupling_size_MHz": 20.3, "highest_NQR_line_MHz": 10.5}}}, "ground_state": {"method": "r²SCAN", "program": "our DFT code", "energy_above_hull_meV_per_atom": 29, "magnetic_order": "none"}, "notes_on_the_results": {"notes": ["By Löwdin's projections, Ga1's p orbital along the axis of Vzz holds 0.74 electrons, and the two across it 0.68 each on average; Ga2's p orbital along the axis of Vzz holds 0.73 electrons, and the two across it 0.68 each on average; Ga3's p orbital along the axis of Vzz holds 0.82 electrons, and the two across it 0.73 each on average. These counts move charge from anions to cations, so they compare only between sites with like neighbours, and to about 0.03 electron. In our tests an imbalance of under 0.2 electron followed the gradient poorly.", "At La, Rh1, Rh2 and Pd, a coarser mesh of k-points may change the gradient by up to a quarter, or by 0.04 × 10²¹ V/m² where it is small."]}, "run_times": {"this_property": ["Our DFT code, r²SCAN single point with electric field gradients (10 atoms, 2,048 k-points): 31 s on 16 vCPUs (AMD EPYC).", "Our DFT code, r²SCAN single point with electric field gradients (10 atoms, 968 k-points): 70 s on 4 vCPUs (AMD EPYC).", "Our DFT code, r²SCAN single point (10 atoms, 486 k-points): 53 s on 4 vCPUs (AMD EPYC).", "Together these used 16 vCPU-minutes."]}}